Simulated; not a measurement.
{"formula": "Ba2Rh3PdSn4", "space_group": "P-4m2", "property": "Bader charges", "method": {"name": "r²SCAN, with Bader's analysis of the density", "program": "our DFT code", "known_error": "In our tests on over 100 crystals, our DFT code's and VASP's mean charges of an element differed by 0.01 e in the median, and by about 0.3 e at most, in perchlorates, where our DFT code's match a calculation with all the electrons."}, "notes": ["Sites are numbered by element in the order of the structure's list, and are given only where an element's atoms differ by 0.05 e or more.", "A Bader charge is not an oxidation state: in a salt it's usually smaller, and in an alloy it also counts how the atoms share the space.", "Our own script averages the atoms' charges, and gives any maximum of the density on a bond between two like atoms of a non-metal or metalloid to those atoms.", "Electrons between the atoms, as in an electride, count as an atom's unless the density has a maximum there.", "The values leave out spin–orbit coupling."], "values": {"mean_charges_e": {"Ba": 1.27, "Rh": -0.93, "Pd": -0.69, "Sn": 0.23}, "charges_of_unlike_sites_e": {"Rh1": -0.78, "Rh2": -1.0}, "mean_basin_volumes_Å3": {"Ba": 25.4, "Rh": 24.1, "Pd": 22.2, "Sn": 22.9}}, "structure": {"cell": {"a": 4.732, "c": 10.572}, "sites": [["Ba", "2g", 0, 0.5, 0.2437], ["Rh", "1a", 0, 0, 0], ["Rh", "2g", 0, 0.5, 0.6249], ["Pd", "1b", 0.5, 0.5, 0], ["Sn", "1c", 0.5, 0.5, 0.5], ["Sn", "1d", 0, 0, 0.5], ["Sn", "2g", 0, 0.5, 0.8801]], "relaxed_in": "r²SCAN", "starting_structure": "a calculated one from the Alexandria database"}, "ground_state": {"method": "r²SCAN", "program": "our DFT code", "energy_above_hull_meV_per_atom": 31, "magnetic_order": "none"}, "run_times": {"this_property": ["Our DFT code, r²SCAN single point with Bader charges (10 atoms, 384 k-points): 44 s on 4 vCPUs (AMD EPYC)."]}}